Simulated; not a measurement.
{"material": "amorphous Co₄₅Fe₂₉B₂₆", "nominal_atomic_percent": {"B": 26.0, "Co": 45.0, "Fe": 29.0}, "how_its_cells_were_made": "The learned potential PET-OMat-S 1.0 cooled 4 melts of about 100 atoms (starting temperature 2600 to 2700 K) at 70 to 75 K/ps, with its pressure corrected to DFT's, to 45% of their starting temperature, and then to 300 K in a few ps. VASP, in r²SCAN at one k-point, with collinear spin from a ferromagnetic start, then relaxed each glass's atoms and volume at 0 K. So fast a quench leaves more disorder than a real glass has, and the composition may really crystallise or unmix.", "cell": "Number 1 of 4. One cell's values scatter about the glass's.", "atoms_in_the_cell": {"B": 26, "Co": 44, "Fe": 29}, "structure": {"method": "A learned potential's quench, relaxed in r²SCAN by VASP.", "cubic_cell_side_angstrom": 9.854, "positions_angstrom": {"B": [[2.33, 9.45, 3.07], [3.56, 7.15, 6.76], [5.2, 6.86, 7.66], [6.65, 9.69, 6.17], [8.68, 5.08, 6.85], [3.45, 3.31, 3.12], [1.49, 6.25, 8.49], [3.89, 2.4, 8.79], [3.43, 8.78, 6.22], [1.66, 9.62, 9.17], [6.12, 5.88, 1.65], [9.05, 2.59, 4.8], [6.4, 1.78, 1.09], [4.48, 5.25, 0.44], [6.0, 4.07, 6.57], [0.3, 5.97, 9.78], [1.07, 8.17, 2.66], [0.14, 1.29, 5.58], [5.53, 9.03, 0.08], [9.0, 0.39, 1.65], [3.99, 0.6, 2.84], [8.36, 5.97, 5.19], [7.27, 2.49, 4.3], [6.23, 8.98, 4.44], [0.8, 2.8, 8.49], [7.64, 1.89, 8.54]], "Co": [[3.52, 3.4, 0.84], [1.18, 2.46, 4.2], [2.09, 1.75, 9.68], [5.6, 7.41, 3.11], [2.06, 5.72, 6.58], [0.23, 2.15, 1.99], [1.76, 4.08, 2.53], [6.78, 8.26, 8.15], [5.86, 1.03, 4.21], [7.84, 6.42, 2.95], [9.54, 7.47, 4.03], [4.5, 7.28, 0.88], [0.82, 0.81, 7.53], [0.52, 3.86, 0.45], [9.82, 9.09, 5.95], [3.8, 6.51, 4.59], [8.08, 2.8, 0.57], [6.94, 7.71, 0.92], [8.48, 6.48, 8.67], [1.73, 7.67, 0.1], [7.71, 7.98, 5.48], [1.05, 9.79, 1.22], [4.18, 2.72, 6.72], [0.25, 4.41, 5.5], [2.86, 7.32, 2.56], [7.67, 1.58, 2.58], [3.64, 1.82, 4.5], [0.29, 4.72, 8.05], [2.49, 1.66, 2.26], [4.46, 5.29, 6.47], [8.21, 0.26, 7.45], [6.21, 5.77, 4.6], [5.05, 2.36, 2.43], [0.32, 0.15, 3.57], [9.53, 8.61, 8.71], [3.57, 6.24, 8.66], [4.38, 5.1, 2.59], [4.72, 0.4, 6.15], [8.14, 0.71, 4.99], [2.93, 4.18, 4.88], [4.09, 9.02, 4.13], [4.66, 1.19, 0.3], [6.88, 4.14, 2.89], [6.86, 5.99, 6.88]], "Fe": [[0.44, 6.14, 1.98], [1.42, 5.82, 4.1], [5.07, 4.08, 8.48], [2.43, 5.54, 0.79], [8.19, 5.28, 0.86], [1.77, 2.83, 6.53], [6.0, 3.86, 0.77], [9.04, 2.62, 7.06], [7.53, 4.05, 8.36], [1.89, 8.02, 4.88], [9.79, 6.85, 6.56], [9.21, 4.07, 3.13], [1.83, 8.23, 7.51], [2.1, 0.43, 5.44], [7.83, 8.99, 3.05], [3.36, 9.31, 1.08], [9.53, 1.28, 9.49], [4.17, 8.57, 8.44], [6.66, 2.1, 6.5], [5.31, 3.55, 4.6], [5.71, 9.62, 2.12], [6.16, 6.06, 9.3], [9.21, 8.1, 1.26], [5.36, 7.87, 5.96], [5.82, 0.71, 8.22], [3.14, 0.74, 7.81], [7.68, 4.05, 5.45], [2.58, 4.06, 8.47], [7.43, 0.21, 0.2]]}}, "density": {"method": "The volume that VASP's r²SCAN gave after the learned potential's quench.", "known_error": "Against 31 measured amorphous metals it was 3% high on average, and its root-mean-square error in a change was 9%.", "g_per_cm3": 7.8}}